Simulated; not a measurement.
{"formula": "K3NbS4", "space_group": "Pnma", "property": "phonon spectrum", "method": {"name": "harmonic phonons by finite displacements in r²SCAN+rVV10", "program": "The DFT code for the forces and phonopy 4.13 for the interpolation, with our own scripts for the force constants and sums", "known_error": "In our tests of r²SCAN on insulators without moments, the highest optical frequency at Γ, without any longitudinal shift, was typically 1.3% from the measured one (91 crystals) and the entropy at 298 K 1.2% (62), with nine in ten within about 6 and 4%, but one soft polar mode was 30% too low."}, "notes": ["The force constants are from frozen waves at 8 distinct wavevectors, on a superlattice that is at least 18 Å across.", "The LO–TO splitting is from Born charges and ε∞ found by perturbation theory with r²SCAN.", "The optical frequencies at Γ are without the shift of the longitudinal modes.", "The sums over the modes are given whether or not the crystal survives to each temperature, and leave out anharmonicity and thermal expansion.", "An instability between the calculated wavevectors could be missed, as could a weak one to a uniform strain.", "The Debye temperature is that of a Debye spectrum with the same mean frequency, and can lie far from the usual one, which rests on the sound waves.", "The dispersion's lines are in the reciprocal axes of the conventional cell, and run from Γ up to the wave that doubles the primitive cell. A point with * is interpolated, which is least sure for the lowest branches, and can make a real mode imaginary. At ζ = 0 the longitudinal modes have their shift for that direction. Only the lowest and the highest modes are listed, and … stands for the rest.", "Wavevectors q are in the reciprocal axes of the conventional cell.", "The remaining notes are on the crystal's structure and ground state.", "The gap in r²SCAN+rVV10 is typically 20 to 30% too narrow, by our tests."], "values": {"has_imaginary_modes": false, "highest_frequency_cm-1": 472, "optical_frequencies_at_gamma_cm-1": [36, 37, 47, 50, 53, 53, 57, 63, 64, 64, 70, 73, 75, 76, 76, 76, 77, 78, 80, 80, 83, 84, 91, 91, 92, 94, 96, 97, 100, 102, 104, 105, 106, 109, 110, 112, 113, 118, 121, 121, 121, 121, 125, 125, 126, 127, 128, 129, 129, 133, 136, 139, 140, 144, 144, 148, 156, 165, 169, 171, 172, 172, 173, 180, 182, 185, 185, 186, 186, 187, 188, 191, 192, 193, 194, 195, 196, 431, 431, 432, 432, 440, 440, 440, 442, 442, 445, 447, 452, 456, 458, 464, 464], "highest_longitudinal_frequency_at_gamma_cm-1": 472, "frequencies_at_zone_boundary_cm-1": {"q = (1/2, 0, 1/2)": [25, 25, 46, 46, 52, 52, 54, 54, 58, 58, 61, 61, 64, 64, 72, 72, 75, 75, 81, 81, 84, 84, 88, 88, 91, 91, 92, 92, 96, 96, 99, 99, 102, 102, 104, 104, 109, 109, 113, 113, 115, 115, 116, 116, 121, 121, 126, 126, 127, 127, 131, 131, 134, 134, 141, 141, 146, 146, 154, 154, 165, 165, 173, 173, 176, 176, 179, 179, 181, 181, 185, 185, 192, 192, 192, 192, 193, 193, 195, 195, 431, 431, 432, 432, 439, 439, 441, 441, 442, 442, 453, 453, 461, 461, 471, 471], "q = (0, 0, 1/2)": [26, 26, 31, 31, 47, 47, 55, 55, 57, 57, 66, 66, 66, 66, 69, 69, 72, 72, 76, 76, 78, 78, 82, 82, 87, 87, 94, 94, 97, 97, 99, 99, 105, 105, 110, 110, 115, 115, 117, 117, 118, 118, 121, 121, 122, 122, 125, 125, 125, 125, 130, 130, 137, 137, 138, 138, 150, 150, 150, 150, 167, 167, 170, 170, 171, 171, 181, 181, 185, 185, 186, 186, 189, 189, 189, 189, 193, 193, 196, 196, 431, 431, 433, 433, 438, 438, 441, 441, 447, 447, 454, 454, 461, 461, 468, 468], "q = (1/2, 0, 0)": [30, 30, 36, 36, 47, 47, 53, 53, 59, 59, 64, 64, 66, 66, 69, 69, 70, 70, 72, 72, 82, 82, 86, 86, 90, 90, 96, 96, 98, 98, 100, 100, 102, 102, 105, 105, 108, 108, 110, 110, 114, 114, 120, 120, 123, 123, 126, 126, 128, 128, 132, 132, 133, 133, 142, 142, 148, 148, 151, 151, 166, 166, 174, 174, 175, 175, 179, 179, 182, 182, 188, 188, 189, 189, 190, 190, 195, 195, 195, 195, 431, 431, 434, 434, 440, 440, 441, 441, 445, 445, 450, 450, 461, 461, 469, 469], "q = (0, 1/2, 0)": [31, 31, 35, 35, 46, 46, 50, 50, 57, 57, 61, 61, 66, 66, 69, 69, 71, 71, 72, 72, 80, 80, 87, 87, 92, 92, 94, 94, 96, 96, 99, 99, 101, 101, 105, 105, 106, 106, 111, 111, 117, 117, 118, 118, 122, 122, 130, 130, 132, 132, 133, 133, 134, 134, 138, 138, 150, 150, 152, 152, 166, 166, 172, 172, 177, 177, 178, 178, 183, 183, 187, 187, 188, 188, 191, 191, 195, 195, 195, 195, 431, 431, 432, 432, 440, 440, 442, 442, 448, 448, 450, 450, 462, 462, 469, 469], "q = (0, 1/2, 1/2)": [36, 36, 38, 38, 40, 40, 54, 54, 57, 57, 61, 61, 63, 63, 66, 66, 75, 75, 77, 77, 85, 85, 85, 85, 91, 91, 94, 94, 99, 99, 102, 102, 102, 102, 104, 104, 109, 109, 111, 111, 120, 120, 121, 121, 121, 121, 126, 126, 128, 128, 130, 130, 133, 133, 141, 141, 149, 149, 152, 152, 165, 165, 170, 170, 176, 176, 178, 178, 184, 184, 186, 186, 188, 188, 191, 191, 192, 192, 198, 198, 431, 431, 433, 433, 437, 437, 441, 441, 445, 445, 453, 453, 462, 462, 470, 470], "q = (1/2, 1/2, 0)": [38, 38, 38, 38, 49, 49, 49, 49, 56, 56, 56, 56, 72, 72, 72, 72, 77, 77, 77, 77, 82, 82, 82, 82, 90, 90, 90, 90, 98, 98, 98, 98, 102, 102, 102, 102, 109, 109, 109, 109, 118, 118, 118, 118, 127, 127, 127, 127, 132, 132, 132, 132, 137, 137, 137, 137, 148, 148, 148, 148, 169, 169, 169, 169, 178, 178, 178, 178, 184, 184, 184, 184, 192, 192, 192, 192, 194, 194, 194, 194, 432, 432, 432, 432, 439, 439, 439, 439, 447, 447, 447, 447, 467, 467, 467, 467], "q = (1/2, 1/2, 1/2)": [39, 39, 39, 39, 47, 47, 47, 47, 62, 62, 62, 62, 69, 69, 69, 69, 76, 76, 76, 76, 87, 87, 87, 87, 93, 93, 93, 93, 97, 97, 97, 97, 103, 103, 103, 103, 110, 110, 110, 110, 119, 119, 119, 119, 123, 123, 123, 123, 131, 131, 131, 131, 134, 134, 134, 134, 150, 150, 150, 150, 168, 168, 168, 168, 178, 178, 178, 178, 184, 184, 184, 184, 189, 189, 189, 189, 197, 197, 197, 197, 432, 432, 432, 432, 440, 440, 440, 440, 443, 443, 443, 443, 469, 469, 469, 469]}, "dispersion_cm-1": {"(ζ, 0, 0)": {"ζ = 0": [0, 0, 0, 36, 37, 47, 49, 53, 53, 57, 63, 64, 64, 70, 73, 75, 76, "…", 452, 458, 464, 464, 472], "ζ = 1/4*": [18, 18, 34, 36, 40, 51, 53, 54, 56, 57, 57, 59, 65, 65, 70, 72, "…", 451, 459, 463, 466, 471], "ζ = 1/2": [30, 30, 36, 36, 47, 47, 53, 53, 59, 59, 64, 64, 66, 66, 69, 69, 70, 70, 72, 72, 82, 82, 86, 86, 90, 90, 96, 96, 98, 98, "…", 441, 441, 445, 445, 450, 450, 461, 461, 469, 469]}, "(0, ζ, 0)": {"ζ = 0": [0, 0, 0, 36, 37, 47, 53, 53, 57, 63, 64, 64, 64, 70, 73, 75, 76, "…", 456, 458, 464, 464, 471], "ζ = 1/4*": [15, 17, 26, 41, 43, 45, 50, 53, 55, 56, 64, 64, 65, 67, 71, "…", 453, 460, 463, 466, 470], "ζ = 1/2": [31, 31, 35, 35, 46, 46, 50, 50, 57, 57, 61, 61, 66, 66, 69, 69, 71, 71, 72, 72, 80, 80, 87, 87, 92, 92, 94, 94, 96, 96, "…", 442, 442, 448, 448, 450, 450, 462, 462, 469, 469]}, "(0, 0, ζ)": {"ζ = 0": [0, 0, 0, 36, 37, 47, 49, 53, 53, 57, 63, 64, 64, 70, 73, 75, 76, "…", 456, 458, 464, 464, 472], "ζ = 1/4*": [16, 17, 31, 33, 38, 43, 51, 53, 58, 60, 64, 64, 66, 67, 69, "…", 456, 459, 463, 465, 471], "ζ = 1/2": [26, 26, 31, 31, 47, 47, 55, 55, 57, 57, 66, 66, 66, 66, 69, 69, 72, 72, 76, 76, 77, 77, 82, 82, 87, 87, 94, 94, 97, 97, "…", 441, 441, 447, 447, 454, 454, 461, 461, 468, 468]}}, "density_of_states": {"bin_width_cm-1": 25, "percent_of_modes": [1, 5, 12, 14, 16, 12, 7, 16, 0, 0, 0, 0, 0, 0, 0, 0, 0, 11, 5]}, "mean_frequency_cm-1": 172, "mean_frequency_by_element_cm-1": {"K": 106, "Nb": 223, "S": 209}, "debye_temperature_of_the_mean_frequency_K": 330, "widest_gap_cm-1": 231, "branch_groups": [{"branches": 60, "range_cm-1": [0, 157], "kinetic_energy_percent": {"K": 57, "S": 33}}, {"branches": 20, "range_cm-1": [165, 200], "kinetic_energy_percent": {"S": 82}}, {"branches": 16, "range_cm-1": [431, 472], "kinetic_energy_percent": {"S": 74, "Nb": 26}}], "zero_point_energy_meV_per_atom": 32.0, "vibrational_free_energy_meV_per_atom": {"50 K": 31, "100 K": 26, "200 K": 3, "298 K": -30, "600 K": -173, "1000 K": -423}, "vibrational_entropy_J_per_K_mol_atoms": {"50 K": 5.5, "100 K": 14.6, "200 K": 27.8, "298 K": 36.7, "600 K": 53.4, "1000 K": 66.0}, "isochoric_heat_capacity_J_per_K_mol_atoms": {"50 K": 9.5, "100 K": 16.5, "200 K": 21.3, "298 K": 23.0, "600 K": 24.4, "1000 K": 24.7}, "isochoric_specific_heat_at_298_K_J_per_g_K": 0.544, "mean_on_site_force_constant_N_per_m": {"K": 29, "Nb": 430, "S": 121}, "rms_displacement_along_one_axis_at_298_K_Å": {"K": 0.173, "Nb": 0.121, "S": 0.158}, "rms_displacement_along_one_axis_at_0_K_Å": {"K": 0.069, "Nb": 0.042, "S": 0.065}, "rms_displacement_by_axis_at_298_K_Å": {"K": {"a": 0.157, "b": 0.195, "c": 0.164}, "Nb": {"a": 0.113, "b": 0.133, "c": 0.115}, "S": {"a": 0.145, "b": 0.17, "c": 0.159}}}, "structure": {"cell": {"a": 9.24, "b": 10.614, "c": 9.349}, "sites": [["K", "4c", 0.1346, 0.25, 0.0827], ["K", "8d", 0.0564, 0.5443, 0.289], ["Nb", "4c", 0.2138, 0.25, 0.5139], ["S", "4c", 0.1916, 0.25, 0.7561], ["S", "4c", 0.4879, 0.25, 0.0852], ["S", "8d", 0.1661, 0.5726, 0.9479]], "relaxed_in": "r²SCAN+rVV10", "starting_structure": "a calculated one from the Materials Project"}, "ground_state": {"method": "r²SCAN+rVV10", "program": "dft", "energy_above_hull_meV_per_atom": 0, "magnetic_order": "none"}, "notes_on_the_results": {"notes": ["The zone's boundary is listed only where a wave doubles the cell. The softest mode there has 45% of its kinetic energy on K, 39% on S and 16% on Nb, and moves the atoms mostly along b. K moves furthest."]}, "run_times": {"this_property": ["r²SCAN+rVV10 single point (32 atoms, 16 k-points): 36 s on 4 vCPUs (AMD EPYC).", "r²SCAN+rVV10 single point, 118 runs: from 10 s (32 atoms, 16 k-points) to 38 s (64 atoms, 8 k-points) on 16 vCPUs (AMD EPYC), summing to 49 min.", "r²SCAN DFPT permittivity and Born charges with their ground state (32 atoms, 3×3×3 k-mesh, further k-points of its own for the field's response): 38 s on 16 vCPUs (AMD EPYC).", "phonopy, phonon spectrum and thermal properties from given force constants (32 atoms): 5 s on 4 vCPUs (AMD EPYC).", "phonopy, phonon density of states from given force constants (32 atoms): 2 s on 4 vCPUs (AMD EPYC).", "phonopy, phonon dispersion from given force constants (32 atoms): 2 s on 4 vCPUs (AMD EPYC).", "Together these used 13 vCPU-hours."]}}